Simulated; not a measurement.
{"formula": "As4S3", "space_group": "Pnma", "property": "the elastic constants, and the bulk, shear and Young's moduli", "method": {"name": "small strains, starting from the crystal as relaxed in r²SCAN", "program": "VASP 6.6.1", "run_in": "r²SCAN", "as_run": ["VASP strained the relaxed crystal, in r²SCAN."], "in_general": "The cell is strained slightly along each independent direction, its atoms are relaxed, and the elastic constants are read from the stresses, in the ground state's own method and magnetic order. The moduli are Hill's means for a dense polycrystal at 0 K. They say how a perfect crystal gives at first, and nothing of when it yields or breaks. Our DFT code, VASP or ABINIT gives the forces and stresses, and our own scripts fit the constants to them. Outside our DFT code they also relax the atoms, and they correct VASP's stress for its cutoff.", "caveats": ["The moduli of chains, molecules or separate atoms can depend strongly on how dispersion forces are treated. In our tests on seven such crystals, rVV10 multiplied r²SCAN's bulk modulus by 1.0 to 2.1, most in a noble gas and least in those with hydrogen bonds.", "Another known form has the same space group, so a measurement may be of that."]}, "notes": ["VASP strained the relaxed crystal, in r²SCAN.", "The moduli of chains, molecules or separate atoms can depend strongly on how dispersion forces are treated. In our tests on seven such crystals, rVV10 multiplied r²SCAN's bulk modulus by 1.0 to 2.1, most in a noble gas and least in those with hydrogen bonds."], "values": {"bulk_modulus_in_GPa": 6, "shear_modulus_in_GPa": 3, "Young's_modulus_in_GPa": 9}, "structure": {"cell": {"a": 9.403, "b": 8.267, "c": 10.547}, "sites": [["As", "4c", 0.0109, 0.25, 0.0746], ["As", "4c", 0.1602, 0.25, 0.5543], ["As", "8d", 0.1542, 0.5988, 0.7839], ["S", "4c", 0.3922, 0.25, 0.6069], ["S", "8d", 0.1661, 0.0457, 0.4136]], "relaxed_in": "r²SCAN", "starting_structure": "a measured one from the Crystallography Open Database"}, "notes_on_the_results": {"notes": ["Elastic constants in GPa (atoms relaxed under strains of about 1%, x along a and y in the plane of a and b): C₁₁ = 12.1, C₁₂ = 4.4, C₁₃ = 4.3, C₂₂ = 7.3, C₂₃ = 4.4, C₃₃ = 8.0, C₄₄ = 4.7, C₅₅ = 5.0, C₆₆ = 4.1.", "A polycrystal, by Hill's mean: bulk modulus 5.8 GPa, shear modulus 3.4 GPa, Young's modulus 8.6 GPa, Poisson's ratio 0.25."]}, "run_times": {"this_calculation": ["The learned potential PET-OMat, finite-difference Hessian to precondition DFT's relaxation, 7 runs (28 atoms): 12 to 15 s each on 4 vCPUs (AMD EPYC), summing to 92 s.", "VASP, r²SCAN relaxation in a fixed cell for the elastic constants, 7 runs (28 atoms, 24 k-points): from 11 min (2 steps) to 32 min (5 steps) on 16 vCPUs (AMD EPYC), summing to 3.0 h.", "Together these used 48 vCPU-hours."]}}